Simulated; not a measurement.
{"material": "amorphous SiO₂/largely crystalline HfO₂ with an oxide layer of Mo, at 3.6×10¹⁴ cations/cm²", "family": "thinner and thicker dipole layers between amorphous silica and largely crystalline hafnia", "design": {"dopant": "Mo", "codopant": null, "share": 50, "cations": 4}, "added_cations_1e14_per_cm2": {"Mo": 3.63}, "method": "Learned potentials made this structure. NEP89 quenched the two films, and PET-MAD relaxed them, and then, with every mass set to 25 u, melted the middle of the stack at 5000 K, held it at 3200 K for 4.5 ps, cooled it to 1400 K in 9 ps and then to 100 K, and relaxed it. r²SCAN at 500 eV (PAW, Γ point, dipole correction) then relaxed it for up to 12 steps, towards 0.12 eV/Å. Atoms tagged 0 stayed where the potentials put them, and those tagged 2 moved as one body. The undoped stacks' and crystalline oxides' values were calculated beforehand in the DFT code, with the same PAW files. A threshold shift is the vacuum step of a blank, which is the same stack with a layer of HfO₂, less this stack's. The blank's layer has as many cations as this one. What HSE06 adds to the blank is taken from a blank with eight. No cell was tested for whether bonds still join the silica to the hafnia.", "check_against_measurements": "At this dose the method failed its check. With La, Al and Y, mean shifts from the blank were 0.165 V off, where predicting no shift gives 0.166, though the three came out in the measured order. From the stack with no layer, which wasn't the check's zero, they were 0.05 V off. The measured values were interpolated or scaled from other doses, and the other elements and quantities are unchecked at this one. No measured shift was compared for Mo.", "limits": "There is no silicon channel, gate metal or fixed charge, and the layer was put at the interface by hand. The potentials have no explicit long-range electrostatics. PET-MAD's energies favour large dipoles more than r²SCAN's do, so it probably exaggerates differences between layers. The slab's free faces can set its gap. The melt's height is fixed by an assumed volume for each oxide, which the added thickness mostly repeats.", "note": "This is one small glass. Its step scatters from glass to glass by 0.6 to 1.2 V, depending on the layer, so only the mean of many is a prediction. A state's shares are as the DFT code divides it among the atoms, and another division would give other shares.", "zero_of_the_shifts": "The blank only adds HfO₂ to HfO₂, which should shift nothing, yet its vacuum step lies 0.21 ± 0.05 V from that of the stack with no layer, for an unknown cause. So the zero of these shifts is unsure by about that much, and those from the blank were mostly more negative than the measured ones. This layer's mean shift is negative from the blank and positive from the stack with no layer, so the calculation doesn't show which way it moves a threshold.", "r2SCAN": {"vacuum_step_hafnia_less_silica_eV": -2.391, "slab_gap_eV": 2.601, "highest_filled_state_shares": {"Si": 0.03, "O": 0.95, "Hf": 0.01, "Mo": 0.0}, "lowest_empty_state_shares": {"Si": 0.0, "O": 0.37, "Hf": 0.05, "Mo": 0.58}, "threshold_shift_V": 1.324, "largest_force_left_eV_per_angstrom": 0.071, "dopants": {"Mo": {"effective_coordination_number": 3.91, "oxygen_bond_angstrom": 1.789, "share_of_its_oxygens_on_Si": 0.17, "share_of_its_oxygens_on_Hf": 0.56}}, "Si_O_Si_bridges": 44, "oxygens_on_one_Si": 8, "O_O_bonds": 0}, "structure_from_the_learned_potentials": {"cell_angstrom": [10.5, 10.5, 29.0], "elements": "Si Si Si O O Si O Si O O O O O Si O Si O Si O O O Si O O Si O O O O O Si Si Si O Si Si O Si O O O O Si O Si O O O O O Si Si O O O Si Si O O O Si O O Si O O O O O O O O Hf O O O Hf O O O O O O O O O O O Hf Hf O O O O Hf O Hf Hf Hf Hf Hf O O O O Hf O Hf O Hf Hf O O O O Hf O O Hf O Hf Hf Hf O O Hf Hf O Hf Hf O O O O Hf O O O O O O O O O Mo Mo O O Mo O O O O O O Mo O O O O", "tags": "1000001001111010101000100000111111001100000110100011111111101111011010001222122122122221111112211121212112121222112111222112211122122121112212211111111111111111", "positions_angstrom": [[4.361, 6.005, 12.071], [4.351, 6.326, 8.983], [2.448, 8.462, 8.134], [2.838, 4.144, 6.294], [7.627, 9.33, 5.436], [5.653, 1.527, 7.883], [5.053, 0.882, 9.202], [7.677, 0.293, 6.131], [6.146, 0.677, 6.564], [3.225, 4.92, 16.454], [9.077, 5.333, 14.75], [3.925, 6.339, 10.544], [3.978, 7.154, 13.171], [7.079, 5.138, 6.236], [7.457, 10.057, 11.042], [1.261, 4.443, 6.544], [2.144, 3.959, 10.463], [0.442, 7.311, 6.485], [5.006, 9.212, 10.567], [1.574, 8.473, 6.751], [0.241, 3.421, 5.743], [9.214, 2.897, 6.059], [8.527, 4.759, 12.015], [8.537, 1.519, 5.4], [8.112, 7.9, 6.066], [5.745, 7.101, 8.824], [7.882, 7.853, 7.687], [10.353, 6.924, 7.935], [10.081, 3.673, 10.276], [9.946, 10.384, 11.972], [0.108, 7.529, 9.46], [9.033, 10.07, 10.648], [7.613, 6.067, 11.785], [0.436, 6.115, 10.225], [7.291, 6.694, 8.676], [4.309, 4.074, 6.972], [6.136, 8.79, 12.885], [8.254, 6.728, 14.56], [3.362, 9.729, 8.482], [4.557, 2.524, 7.285], [8.149, 4.062, 5.675], [8.451, 0.153, 7.548], [8.473, 1.536, 8.417], [9.525, 8.631, 10.026], [4.066, 10.275, 9.794], [7.405, 5.312, 7.828], [1.453, 8.41, 9.394], [3.285, 7.091, 8.048], [7.002, 2.208, 8.487], [9.685, 7.836, 5.632], [6.001, 9.834, 11.714], [9.757, 3.735, 11.863], [7.835, 6.529, 10.214], [3.485, 4.705, 12.547], [9.122, 2.358, 12.378], [9.588, 0.999, 13.078], [3.517, 0.729, 12.34], [9.166, 0.93, 9.754], [3.129, 10.023, 13.39], [4.376, 4.826, 8.407], [2.312, 3.685, 12.069], [6.011, 5.786, 12.063], [2.847, 2.211, 12.583], [0.81, 4.579, 9.738], [0.984, 4.418, 8.164], [2.985, 0.364, 10.836], [5.175, 0.694, 12.238], [9.368, 2.627, 7.657], [9.235, 7.595, 15.61], [7.318, 6.586, 5.502], [1.026, 5.926, 5.906], [5.529, 4.662, 6.047], [1.351, 9.694, 19.424], [3.756, 6.385, 21.778], [6.244, 1.139, 23.537], [3.756, 9.885, 21.779], [3.746, 1.176, 18.332], [6.286, 6.386, 21.58], [1.039, 6.381, 21.601], [5.076, 3.098, 17.866], [6.243, 4.637, 23.534], [3.444, 1.132, 23.598], [2.779, 9.956, 17.925], [8.683, 8.133, 23.6], [0.998, 4.632, 23.557], [6.243, 8.142, 23.53], [9.013, 2.878, 21.785], [0.062, 2.426, 17.809], [6.48, 10.05, 19.482], [5.27, 8.02, 14.486], [5.387, 8.215, 19.797], [2.714, 2.957, 18.306], [5.922, 9.928, 15.131], [6.285, 9.892, 21.576], [2.295, 6.383, 23.18], [4.87, 6.259, 18.031], [0.234, 5.91, 15.672], [0.967, 6.387, 19.478], [10.131, 1.13, 22.08], [1.073, 2.779, 19.498], [7.536, 9.884, 23.165], [5.031, 4.601, 19.977], [1.04, 9.884, 21.599], [6.728, 6.85, 15.079], [7.465, 1.436, 18.94], [2.295, 2.881, 23.18], [7.539, 4.595, 19.315], [10.128, 4.63, 22.083], [7.66, 7.128, 18.256], [7.536, 6.383, 23.167], [2.295, 9.883, 23.181], [9.012, 9.881, 21.783], [10.392, 8.082, 19.904], [2.427, 7.904, 19.231], [6.288, 2.882, 21.577], [4.064, 8.365, 17.945], [2.026, 1.436, 16.23], [5.064, 1.197, 19.926], [7.536, 2.88, 23.166], [3.443, 8.133, 23.596], [4.874, 4.635, 22.061], [6.398, 3.062, 19.475], [6.387, 6.24, 19.437], [1.04, 2.877, 21.598], [3.759, 2.884, 21.781], [9.154, 8.2, 17.687], [9.224, 0.801, 18.164], [2.566, 5.215, 19.119], [4.873, 8.136, 22.059], [4.876, 1.135, 22.06], [8.089, 9.862, 16.792], [0.999, 8.134, 23.557], [8.682, 4.63, 23.598], [0.13, 6.591, 17.599], [10.129, 8.133, 22.082], [0.087, 4.575, 19.945], [10.283, 1.126, 19.946], [8.321, 9.541, 19.147], [1.0, 1.134, 23.557], [8.686, 1.129, 23.599], [2.32, 1.033, 19.756], [9.013, 6.382, 21.788], [3.442, 4.634, 23.595], [0.686, 9.399, 14.496], [0.52, 2.138, 15.823], [1.884, 8.508, 13.705], [6.724, 1.856, 15.974], [8.219, 7.065, 12.943], [7.355, 0.381, 15.454], [5.252, 10.077, 17.902], [3.973, 8.111, 16.015], [8.271, 0.419, 13.854], [1.258, 8.195, 12.183], [0.084, 9.783, 17.876], [9.332, 1.346, 16.138], [3.843, 4.601, 17.985], [1.552, 6.866, 14.637], [0.751, 3.902, 15.66], [0.298, 1.483, 14.082], [0.747, 3.966, 12.601]]}, "structure_after_r2SCAN": {"cell_angstrom": [10.5, 10.5, 29.0], "elements": "Si Si Si O O Si O Si O O O O O Si O Si O Si O O O Si O O Si O O O O O Si Si Si O Si Si O Si O O O O Si O Si O O O O O Si Si O O O Si Si O O O Si O O Si O O O O O O O O Hf O O O Hf O O O O O O O O O O O Hf Hf O O O O Hf O Hf Hf Hf Hf Hf O O O O Hf O Hf O Hf Hf O O O O Hf O O Hf O Hf Hf Hf O O Hf Hf O Hf Hf O O O O Hf O O O O O O O O O Mo Mo O O Mo O O O O O O Mo O O O O", "tags": "1000001001111010101000100000111111001100000110100011111111101111011010001222122122122221111112211121212112121222112111222112211122122121112212211111111111111111", "positions_angstrom": [[4.344, 5.976, 12.062], [4.351, 6.326, 8.983], [2.448, 8.462, 8.134], [2.838, 4.144, 6.294], [7.627, 9.33, 5.436], [5.653, 1.527, 7.883], [5.049, 0.896, 9.212], [7.677, 0.293, 6.131], [6.146, 0.677, 6.564], [3.66, 4.44, 16.09], [8.986, 5.298, 14.762], [3.91, 6.334, 10.542], [3.947, 7.123, 13.163], [7.079, 5.138, 6.236], [7.469, 10.051, 11.068], [1.261, 4.443, 6.544], [2.125, 3.928, 10.461], [0.442, 7.311, 6.485], [5.022, 9.213, 10.55], [1.574, 8.473, 6.751], [0.241, 3.421, 5.743], [9.214, 2.897, 6.059], [8.508, 4.732, 12.013], [8.537, 1.519, 5.4], [8.112, 7.9, 6.066], [5.745, 7.101, 8.824], [7.882, 7.853, 7.687], [10.353, 6.924, 7.935], [10.067, 3.657, 10.275], [9.974, 10.383, 11.958], [0.113, 7.517, 9.46], [9.039, 10.063, 10.643], [7.591, 6.036, 11.769], [0.429, 6.1, 10.224], [7.291, 6.694, 8.676], [4.309, 4.074, 6.972], [6.124, 8.762, 12.876], [8.18, 6.698, 14.542], [3.362, 9.729, 8.482], [4.557, 2.524, 7.285], [8.149, 4.062, 5.675], [8.451, 0.153, 7.548], [8.473, 1.536, 8.417], [9.526, 8.621, 10.028], [4.071, 10.275, 9.787], [7.405, 5.312, 7.828], [1.458, 8.394, 9.398], [3.285, 7.091, 8.048], [7.002, 2.208, 8.487], [9.685, 7.836, 5.632], [6.001, 9.821, 11.712], [9.748, 3.721, 11.862], [7.831, 6.517, 10.213], [3.478, 4.672, 12.537], [9.132, 2.342, 12.405], [9.61, 0.975, 13.08], [3.492, 0.692, 12.344], [9.162, 0.928, 9.756], [3.078, 9.978, 13.39], [4.376, 4.826, 8.407], [2.3, 3.656, 12.062], [5.989, 5.755, 12.051], [2.823, 2.176, 12.58], [0.798, 4.564, 9.735], [0.984, 4.418, 8.164], [2.981, 0.327, 10.839], [5.15, 0.655, 12.263], [9.368, 2.627, 7.657], [9.15, 7.572, 15.595], [7.318, 6.586, 5.502], [1.026, 5.926, 5.906], [5.529, 4.662, 6.047], [1.306, 9.616, 19.409], [3.754, 6.278, 21.762], [6.242, 1.032, 23.522], [3.755, 9.778, 21.764], [3.702, 1.113, 18.304], [6.284, 6.278, 21.565], [1.037, 6.274, 21.586], [5.058, 2.896, 17.841], [6.241, 4.529, 23.519], [3.442, 1.024, 23.582], [2.738, 9.858, 17.925], [8.682, 8.026, 23.585], [0.996, 4.525, 23.542], [6.242, 8.034, 23.515], [9.011, 2.771, 21.77], [0.032, 2.365, 17.825], [6.444, 9.956, 19.462], [5.218, 8.026, 14.462], [5.344, 8.102, 19.788], [2.758, 2.992, 18.473], [5.884, 9.94, 15.114], [6.284, 9.785, 21.561], [2.293, 6.275, 23.165], [4.909, 6.121, 17.922], [0.133, 5.884, 15.688], [0.98, 6.325, 19.405], [10.129, 1.023, 22.065], [1.058, 2.664, 19.494], [7.534, 9.776, 23.15], [4.943, 4.511, 19.941], [1.038, 9.776, 21.584], [6.653, 6.838, 15.052], [7.434, 1.349, 18.951], [2.293, 2.774, 23.165], [7.478, 4.488, 19.3], [10.126, 4.523, 22.068], [7.584, 7.081, 18.258], [7.534, 6.276, 23.152], [2.293, 9.775, 23.166], [9.011, 9.774, 21.768], [10.382, 7.989, 19.899], [2.426, 7.836, 19.299], [6.286, 2.774, 21.562], [4.017, 8.285, 17.942], [2.031, 1.457, 16.334], [5.031, 1.088, 19.921], [7.534, 2.772, 23.151], [3.442, 8.025, 23.581], [4.873, 4.528, 22.046], [6.327, 2.952, 19.452], [6.342, 6.13, 19.41], [1.038, 2.769, 21.583], [3.757, 2.776, 21.766], [9.076, 8.149, 17.668], [9.192, 0.734, 18.158], [2.397, 5.402, 18.268], [4.872, 8.029, 22.044], [4.874, 1.028, 22.045], [8.03, 9.846, 16.794], [0.997, 8.027, 23.542], [8.68, 4.522, 23.583], [-0.008, 6.564, 17.608], [10.127, 8.025, 22.067], [0.213, 4.495, 19.928], [10.272, 0.998, 19.938], [8.296, 9.476, 19.15], [0.998, 1.027, 23.542], [8.684, 1.022, 23.584], [2.298, 0.942, 19.733], [9.012, 6.275, 21.773], [3.44, 4.527, 23.58], [0.58, 9.376, 14.405], [0.511, 2.106, 15.84], [1.815, 8.469, 13.689], [6.765, 1.877, 15.904], [8.187, 7.037, 12.934], [7.34, 0.37, 15.428], [5.21, 9.98, 17.895], [3.94, 8.052, 16.024], [8.305, 0.372, 13.86], [1.232, 8.105, 12.167], [0.038, 9.707, 17.859], [9.335, 1.301, 16.137], [3.892, 4.503, 17.741], [1.469, 6.862, 14.691], [0.689, 3.882, 15.707], [0.319, 1.46, 14.101], [0.739, 3.952, 12.603]]}, "run_times": ["melt and quench of 2 cells with the learned potential PET-MAD, 64 runs (160 atoms): 2,015 to 5,347 s each on 4 vCPUs (AMD EPYC, Intel Xeon).", "r²SCAN relaxation, 128 runs (160 atoms): 120 to 696 s each on 16 vCPUs (AMD EPYC, Intel Xeon).", "HSE06 single point, 4 runs (160 atoms): 704 to 788 s each on 16 vCPUs (AMD EPYC, Intel Xeon)."]}